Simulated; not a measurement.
{"formula": "HfCuGa", "space_group": "P-6m2", "property": "plasma frequency and Fermi velocity", "method": {"name": "r²SCAN", "program": "The DFT code and BoltzTraP2 26.3.1", "known_error": "In our tests on 28 metals, its plasma frequencies missed the measured ones by 13% in the median and were mostly too high, most of all in the magnets Fe and FeSn, at 1.7 and 2.6 times the measured."}, "notes": ["BoltzTraP2 interpolated the bands from 416 irreducible k-points. The sums over the Fermi surface are at 300 K, without spin–orbit coupling. The plasma frequency is Drude's, unscreened. All electrons are taken to have one mean free path λ, which isn't calculated. Correlations that make electrons heavier are left out."], "caution": "The crystal's structure or ground state is in some doubt; see the notes after the results.", "structure": {"cell": {"a": 4.141, "c": 6.485}, "sites": [["Hf", "1a", 0, 0, 0], ["Hf", "1b", 0, 0, 0.5], ["Cu", "2h", "1/3", "2/3", 0.2056], ["Ga", "2i", "2/3", "1/3", 0.2726]], "relaxed_in": "r²SCAN", "starting_structure": "a calculated one from the Alexandria database"}, "values": {"plasma_frequency_eV": 2.89, "rms_fermi_velocity_1e5_m_per_s": 5.08, "resistivity_times_mean_free_path_1e-16_ohm_m2": 31.9, "lowest_plasma_frequency_eV": 2.05, "highest_plasma_frequency_eV": 3.22, "resistivity_times_mean_free_path_along_best_axis_1e-16_ohm_m2": 26.4, "resistivity_times_mean_free_path_along_worst_axis_1e-16_ohm_m2": 54.8}, "ground_state": {"method": "r²SCAN", "program": "dft", "energy_above_hull_meV_per_atom": 18, "magnetic_order": "none"}, "notes_on_the_results": {"notes": ["The plasma frequency is 3.22 eV in the ab plane and 2.05 along c, with a root mean square of 2.89. On their own k-mesh, these sums have 0.20 states per eV and atom at the Fermi level.", "The resistivity times λ is 26.4 × 10⁻¹⁶ Ω m² in the ab plane and 54.8 along c, with a harmonic mean of 31.9.", "The remaining notes are on the crystal's structure and ground state.", "The crystal lies 18 meV per atom above another structure of this formula, one from Alexandria in space group P6_3mc."]}, "run_times": {"this_property": ["r²SCAN single point with band energies, 4 runs (6 atoms, 600 k-points): from 23 s (bands at 64 k-points) to 75 s (bands at 320 k-points) on 4 vCPUs (Intel Xeon), summing to 3.3 min.", "r²SCAN single point with band energies (6 atoms, 600 k-points, bands at 416 k-points): 21 s on 16 vCPUs (AMD EPYC).", "BoltzTraP2, band interpolation and Boltzmann transport, 3 runs (6 atoms): from 3 s (3 bands, 64 irreducible k-points) to 6 s (5 bands, 416 irreducible k-points) on 4 vCPUs (AMD EPYC), summing to 13 s.", "Together these used 20 vCPU-minutes."]}}